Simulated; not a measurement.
{"formula": "LaGaO3", "space_group": "R-3c", "property": "point defect", "of": {"defect": "Ga on La's site"}, "method": {"name": "HSE06 supercell at one k-point, with the atoms held where r²SCAN left them after a search in PBEsol, and corrected for its size", "program": "VASP 6.6.1, with our DFT code for the band gap and the permittivities, and pydefect 0.10.1 for the correction", "known_error": "This sort of defect wasn't checked systematically, but donors' levels deeper than 0.1 eV were 0.3 eV from measured ones on average, and anion vacancies' 0.5 eV; it binds localised holes less deeply than our study in r²SCAN, by up to 2 eV in the widest gaps."}, "notes": ["Charges from +2 to −2 were calculated, in a supercell of 60 atoms whose images lie 9.5 Å apart. There, at one mean-value k-point, away from Γ, VASP relaxed 16 defect structures with PBEsol, and then, with r²SCAN, the best at each charge that the defect held. A relaxation stops, often at its first step in the second functional, once it is predicted to gain under 4 meV more in the first or 8 meV in the second, and that gain is counted. One that runs out of steps may have up to 50 meV left. The size correction (after Kumagai and Oba) uses a static permittivity of 25 to 42 by axis.", "The remaining notes are on the crystal's structure and ground state.", "The gap in r²SCAN is typically 20 to 30% too narrow, by our tests."], "caution": "Some of these results are doubtful; see the notes after them.", "structure": {"cell": {"a": 5.531, "c": 13.351}, "sites": [["La", "6a", 0, 0, 0.25], ["Ga", "6b", 0, 0, 0], ["O", "18e", 0.4389, 0, 0.25]], "relaxed_in": "r²SCAN", "starting_structure": "a calculated one from the Materials Project"}, "values": {"host_band_gap_eV": 5.47, "stable_charges": [2, 0, -2], "transition_levels": [{"charges": "+2/0", "above_valence_band_eV": 1.0, "below_conduction_band_eV": 4.47}, {"charges": "0/-2", "above_valence_band_eV": 3.37, "below_conduction_band_eV": 2.1}]}, "ground_state": {"method": "r²SCAN", "program": "our DFT code", "energy_above_hull_meV_per_atom": 0, "magnetic_order": "none"}, "notes_on_the_results": {"notes": ["VASP then ran HSE06 on five of the defect's structures and on the perfect cell, with the atoms held. Those are the states that were stable in r²SCAN or might become so, and the hybrid hasn't tested any other charge. The valence-band top is the perfect cell's highest level, moved by r²SCAN's step from its k-point to the true top, and the gap of 5.5 eV is HSE06's by our DFT code.", "As the Fermi level rises through the gap, the defect's charge goes from +2 to 0, then −2. (+2/0) lies 1.00 eV above the valence-band top and 4.47 eV below the conduction-band bottom. It takes more than one electron at once (negative U), and there the charge +1 lies 0.20 eV higher. (0/−2) lies 3.37 eV above the valence-band top and 2.10 eV below the conduction-band bottom. It takes more than one electron at once (negative U), and there the charge −1 lies 0.33 eV higher.", "Counting from the valence-band top, the study from r²SCAN's energies, in the same gap, has (+2/+1) unsettled at 0.86 eV; (+1/0) at 0.98 eV; (0/−2) at 3.36 eV. That study's energy at a charge of +1 isn't plain r²SCAN's, whose self-interaction tends to spread a carrier. The trapped hole's energy is taken from its orbital, as calculated in the same structure without that carrier.", "At a charge of 0, it has 5 O at 1.94 to 2.42 Å, where La had 9 O at 2.43 to 2.76 Å (of which 4 O are now 3.03 to 3.14 Å away), and lies 0.3 Å off the site. At a charge of −2, it has 6 O at 2.27 to 2.88 Å, where La had 9 O at 2.43 to 2.76 Å (of which 3 O are now 2.77 to 3.04 Å away). At a charge of +2, it has 6 O at 1.98 to 2.81 Å, where La had 9 O at 2.43 to 2.76 Å (of which 3 O are now 3.17 to 3.41 Å away), and lies 0.7 Å off the site, and one O atom has moved 1.3 Å towards the defect's site.", "At a charge of +2, HSE06 leaves a force of 0.9 eV/Å, net of any in the perfect cell, on an atom, so that state might gain up to some tenths of an eV by relaxing. With self-interaction taken out, the study in r²SCAN traps a hole 0.98 eV from the valence-band top, at a charge of +1. Methods can differ by half an eV or more on such a carrier, even on one structure.", "Much of the conduction-band bottom lies on La, whose 4f levels r²SCAN misplaces, so the defect's levels are less sure than usual.", "An electron that might trap itself beside it wasn't sought. Places off the site weren't searched at a charge of 0, and so small an ion may lie lower at one. This Ga has no valence electron left to give once the defect's charge is 0, so at +2 the further holes are on the host's atoms, some of which may have formed a new bond. Only the nearest neighbours are listed, so longer bonds may be left out.", "In the study in r²SCAN, but for the move of the valence-band top to HSE06's, the last hole at a charge of +2 is bound hardly more deeply, if at all, than one that traps itself in the perfect crystal, which gains 0.34 eV with its self-interaction avoided. So it may belong or pass to the host, and that charge may not be stable. HSE06 often makes so wide a gap too narrow, by a few tenths of an eV or, in the widest, by over 2 eV, so levels may lie further from one edge or both than is given, and one just inside the true gap may be missed.", "Another form of this crystal is 1 meV per atom lower, so this one may be unstable to a distortion that this supercell can't hold."]}, "run_times": {"this_property": ["Our DFT code, r²SCAN single point (10 atoms, 80 k-points): 5 s on 4 vCPUs (AMD EPYC).", "Our DFT code, HSE06 single point with band energies (10 atoms, 50 k-points, bands at 1 k-point): 29 s on 16 vCPUs (AMD EPYC).", "Our DFT code, r²SCAN single point with band energies (10 atoms, 243 k-points, bands at 4 k-points): 6 s on 4 vCPUs (AMD EPYC).", "Our DFT code, r²SCAN DFPT Γ-point phonons, permittivity and Born charges with their ground state (10 atoms, 80 k-points, further k-points of its own for the field's response): 20 s on 16 vCPUs (AMD EPYC).", "pydefect, finite-size charge corrections, 28 runs: 1 to 4 s each on 4 vCPUs, summing to 70 s.", "Its runs, timed or not, include those on the perfect crystal, and the semilocal search for the defect's structures."]}}